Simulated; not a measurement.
{"formula": "Al2SbAs", "space_group": "P-4m2", "property": "a dopant's or impurity's charge states, levels and formation energy", "of": {"defect": "F on Sb's site"}, "series": ["Guests on Sb's site in Al2SbAs (P-4m2)", "F on Sb's site in different crystals"], "results": {"r²SCAN+rVV10": {"method": {"name": "r²SCAN+rVV10 supercell at one k-point, searched from several starting structures in PBEsol, corrected for its size, and set against HSE06's band edges, with the energies of the states that are stable or nearly so from a larger supercell of 96 atoms at four k-points", "program": "VASP 6.6.1 for the supercells and the alignment of the band edges, and our DFT code for the host's permittivities, gap in HSE06 and competing phases, with our own scripts for the search, the relaxations and the size correction", "known_error": "As it's run here, against 16 measured levels of s and p elements on a site (12 in Si or Ge), this method was 0.09 eV off on average, or 7% of the gap (34% at worst), where guessing mid-gap is 31% off. That passed our mark. It gave no value for 2 more. The tests of the method as it's run here weren't blind: the calculation, and our rules for which values count, were refined after results on those cases had been seen, though nothing was fitted to them. Formation energies were checked only for 8 interstitial 3d metals in Si, and were 0.43 eV (16%) from measured ones on average, and mostly too low.", "formation_energies": "They are VASP's, all raised by 0.10 eV, which is our DFT code's difference from it on single points at a charge of 0, each with its own elements. That is because VASP's PAW files here are lighter."}, "values": {"host_band_gap_in_HSE06_eV": 1.33, "stable_charges": [2, 0], "transition_levels": [{"charges": "+2/0", "above_valence_band_eV": 0.19, "below_conduction_band_eV": 1.14}], "formation_energy_with_fermi_level_at_valence_band_top_eV": {"+2": 1.7, "+1": 2.02, "0": 2.08, "-1": 3.86, "-2": 5.42}, "formation_energy_with_fermi_level_in_mid_gap_eV": 2.08, "growth_for_these_energies": {"favours_the_defect": "most", "chemical_potentials_from_elements_at_0_K_eV": {"F": -5.22, "Sb": -0.48}, "in_equilibrium_with": ["the phases into which the crystal would decompose, in its place", "elemental Al", "solid AlSb from the Materials Project", "solid AlF₃ from the Materials Project"]}, "capture_of_a_carrier": {"check_of_the_relaxation_energy": {"method": "r²SCAN+rVV10 in VASP, on its own structures, corrected for each cell's size", "in_the_first_supercell_at_one_k_point_eV": 0.46, "in_96_atoms_with_four_k_points_eV": 0.52}, "charge_before": 2, "captures": "electron", "zero_phonon_line_eV": 1.01, "relaxation_energy_eV": 0.46, "mean_phonon_energy_meV": 17, "huang_rhys_factor": 26.9, "classical_barrier_to_nonradiative_capture_eV": 0.16, "emission_peak_if_radiative_eV": 0.55, "emission_width_at_300_K_eV": 0.37}}, "bader_charges": {"method": "Bader's partition of r²SCAN+rVV10's density in our DFT code, on VASP's structures and spins, in units of e. They are usually much smaller than formal charges.", "by_the_cell's_charge": {"+2": {"guest": -0.97, "atom_that_it_replaces": -1.91, "nearest_neighbours": [{"element": "Al", "count": 2, "mean_charge": 2.14, "in_the_perfect_crystal": 1.98}]}, "0": {"guest": -1.0, "atom_that_it_replaces": -1.91, "nearest_neighbours": [{"element": "Al", "count": 2, "mean_charge": 2.1, "in_the_perfect_crystal": 1.99}]}}}, "second_code": {"method": "Our DFT code repeated the stable states in r²SCAN+rVV10 as single points on VASP's structures and spins, with its own PAW files and its own energies of the elements. It then searched each for a lower electronic state, with the spin free and the atoms held. The structures, the band edges, any change in a larger supercell and any hydrogen-like estimate are taken from the first calculation, so those aren't checked.", "levels_above_valence_band": {"(+2/0)": {"VASP_eV": 0.19, "dft_eV": 0.22, "difference_as_percent_of_the_gap": 2.3}}, "formation_energy_from_the_elements_in_mid_gap": {"VASP_eV": -2.75, "dft_eV": -2.65, "difference_as_percent": 3.6}, "search_by_charge": {"+2": "It found no state more than 0.05 eV lower.", "0": "It found no state more than 0.05 eV lower."}}}, "HSE06": {"method": {"name": "HSE06 supercell at one k-point, with the atoms relaxed from where r²SCAN+rVV10 left them after a search in PBEsol, and corrected for its size, with r²SCAN+rVV10's changes of energy in a larger supercell of 96 atoms at four k-points", "program": "Our DFT code, after the semilocal runs in VASP 6.6.1, with our own scripts for the search, the relaxations and the size correction", "known_error": "As it's run here, against 18 measured levels of s and p elements on a site (13 in Si or Ge), this method was 0.08 eV off on average, or 9% of the gap (36% at worst), and mostly too high, where guessing mid-gap is 32% off. That passed our mark. The tests of the method as it's run here weren't blind: the calculation, and our rules for which values count, were refined after results on those cases had been seen, though nothing was fitted to them."}, "values": {"host_band_gap_eV": 1.34, "stable_charges": [2, 0], "transition_levels": [{"charges": "+2/0", "above_valence_band_eV": 0.23, "below_conduction_band_eV": 1.11}]}}, "DD-RSH-CAM": {"method": {"name": "DD-RSH-CAM supercell at one k-point, with the atoms relaxed from where r²SCAN+rVV10 left them after a search in PBEsol, and corrected for its size, with r²SCAN+rVV10's changes of energy in a larger supercell of 96 atoms at four k-points", "program": "Our DFT code, after the semilocal runs in VASP 6.6.1, with our own scripts for the search, the relaxations and the size correction", "known_error": "As it's run here, against 16 measured levels of s and p elements on a site (13 in Si or Ge), this method was 0.10 eV off on average, or 10% of the gap (42% at worst), and mostly too high, where guessing mid-gap is 31% off. That passed our mark. It gave no value for 2 more. The tests of the method as it's run here weren't blind: the calculation, and our rules for which values count, were refined after results on those cases had been seen, though nothing was fitted to them."}, "values": {"host_band_gap_eV": 1.42, "stable_charges": [2, 0], "transition_levels": [{"charges": "+2/0", "above_valence_band_eV": 0.25, "below_conduction_band_eV": 1.18}]}}}, "agreement": "The functionals r²SCAN+rVV10, HSE06 and DD-RSH-CAM agree that this defect can turn positive (a donor level), and that it is stable at a charge of +2 and 0. A level counts here however deep it is, and needn't dope the crystal. The one level that can be compared is (+2/0): r²SCAN+rVV10, HSE06 and DD-RSH-CAM put it 14%, 17% and 18% of the way up their gaps, and differ by 4% of the gap. These results aren't independent: the hybrids start from r²SCAN+rVV10's structures and spins, or from each other's, and try no other charge, and r²SCAN+rVV10 takes HSE06's band edges.", "formation_energy_from_the_elements_in_mid_gap": {"about": "The guest comes from its element at 0 K, and any atom that it replaces returns to its own, so no compound limits their chemical potentials. The Fermi level is in the middle of HSE06's gap, and each method has its own lowest charge there. The elements have r²SCAN's structures and magnetic orders in each method, but for weak moments and moves worth under 0.05 eV, and any change that r²SCAN found in a larger supercell is added in each. Unless it's noted otherwise, the r²SCAN and rev-vdW-DF2 values are VASP's, shifted by our DFT code's difference from it on single points in r²SCAN. The HSE06 value comes from the same code and supercells as its levels, with no dispersion forces. The rev-vdW-DF2 value comes from single points in VASP on r²SCAN's structures and spins, at each charge within 0.5 eV of the lowest in r²SCAN. HSE06's and rev-vdW-DF2's formation energies haven't been checked against measurements.", "r²SCAN+rVV10": {"program": "VASP, shifted towards our DFT code", "charge": 0, "energy_eV": -2.65}, "HSE06": {"program": "our DFT code", "charge": 0, "energy_eV": -2.42, "by_charge_with_fermi_level_at_valence_band_top_eV": {"+2": -2.88, "0": -2.42}}, "rev-vdW-DF2": {"program": "VASP, shifted towards our DFT code", "charge": 0, "energy_eV": -2.97}, "agreement": {"on_the_sign": "they agree", "spread_eV": 0.55, "spread_as_percent_of_the_mean_size": 21}}, "explaining_quantities": {"about": "These are for the first supercell, and the charges that came out stable, except those whose energy is only an estimate. Each functional relaxes from the last one's structure, and stops once it's predicted to gain under 8 meV more (16 in r²SCAN, after its first step), so distances may be a few hundredths of an Å off its own minimum, or still the last one's. One k-point can split bonds that should be equal, by as much as 6% for a soft centre in a narrow gap, and so a splitting of that size doesn't show a real distortion. A guest's move off its site may be false too. Orbitals are Kohn–Sham ones at the supercell's one k-point, which misses the band edges, and count from that functional's own valence-band top with no correction for the cell's charge, so they aren't transition levels. The nearest atoms needn't all be bonded.", "host_band_edges_on_r²SCAN+rVV10's_structure_with_the_mean_potentials_aligned": {"r²SCAN+rVV10": {"valence_band_top_eV": 0.0, "conduction_band_bottom_eV": 1.02}, "HSE06": {"valence_band_top_eV": -0.25, "conduction_band_bottom_eV": 1.08}}, "host_static_permittivity_in_r²SCAN_principal_values": [11.1, 11.1, 11.2], "r²SCAN+rVV10": {"moments_and_shares": "within VASP's atomic spheres", "nearest_atoms_of_the_replaced_atom_Å": {"Al": [2.63, 2.63, 2.63, 2.63]}, "by_charge": {"+2": {"nearest_atoms_Å": {"Al": [1.88, 1.88], "As": [3.43, 3.44]}, "guest_off_its_site_Å": 1.2, "largest_move_of_a_host_atom_Å": 0.5, "the_cell's_moment_μB": 0, "highest_filled_orbital": {"eV": -0.36, "percent_on_the_guest": 0}, "lowest_empty_orbital": {"eV": 0.98, "percent_on_the_guest": 3}}, "0": {"nearest_atoms_Å": {"Al": [1.88, 1.88], "As": [3.38, 3.38]}, "guest_off_its_site_Å": 1.43, "largest_move_of_a_host_atom_Å": 0.66, "the_cell's_moment_μB": 0, "highest_filled_orbital": {"eV": -0.26, "percent_on_the_guest": 0}, "lowest_empty_orbital": {"eV": 1.42, "percent_on_the_guest": 3}}}}, "HSE06": {"moments_and_shares": "Hirshfeld's and Voronoi's, in our DFT code", "nearest_atoms_of_the_replaced_atom_Å": {"Al": [2.62, 2.62, 2.63, 2.63]}, "by_charge": {"+2": {"nearest_atoms_Å": {"Al": [1.88, 1.88], "As": [3.43, 3.43]}, "guest_off_its_site_Å": 1.21, "largest_move_of_a_host_atom_Å": 0.56, "the_cell's_moment_μB": 0, "highest_filled_orbital": {"eV": -0.41, "percent_on_the_guest": 0}, "lowest_empty_orbital": {"eV": 1.44, "percent_on_the_guest": 5}}, "0": {"nearest_atoms_Å": {"Al": [1.88, 1.88], "As": [3.37, 3.38]}, "guest_off_its_site_Å": 1.44, "largest_move_of_a_host_atom_Å": 0.67, "the_cell's_moment_μB": 0, "highest_filled_orbital": {"eV": -0.3, "percent_on_the_guest": 0}, "lowest_empty_orbital": {"eV": 1.76, "percent_on_the_guest": 3}}}}, "DD-RSH-CAM": {"moments_and_shares": "Hirshfeld's and Voronoi's, in our DFT code", "nearest_atoms_of_the_replaced_atom_Å": {"Al": [2.62, 2.62, 2.63, 2.63]}, "by_charge": {"+2": {"nearest_atoms_Å": {"Al": [1.86, 1.86], "As": [3.42, 3.43]}, "guest_off_its_site_Å": 1.21, "largest_move_of_a_host_atom_Å": 0.55, "the_cell's_moment_μB": 0, "highest_filled_orbital": {"eV": -0.41, "percent_on_the_guest": 0}, "lowest_empty_orbital": {"eV": 1.5, "percent_on_the_guest": 5}}, "0": {"nearest_atoms_Å": {"Al": [1.87, 1.87], "As": [3.37, 3.37]}, "guest_off_its_site_Å": 1.44, "largest_move_of_a_host_atom_Å": 0.67, "the_cell's_moment_μB": 0, "highest_filled_orbital": {"eV": -0.3, "percent_on_the_guest": 0}, "lowest_empty_orbital": {"eV": 1.83, "percent_on_the_guest": 3}}}}}, "structure": {"host": {"relaxed_in": "r²SCAN+rVV10", "relaxed_by": "our DFT code", "cell": {"a": 4.179, "c": 5.918}, "sites": [["Al", "2g", 0, 0.5, 0.2691], ["Sb", "1a", 0, 0, 0], ["As", "1c", 0.5, 0.5, 0.5]], "starting_structure": "an ordered model of a disordered alloy, made by putting other elements into a structure from the Materials Project or the Crystallography Open Database and relaxing it with the learned potential PET-OMat"}, "defect_in_r²SCAN+rVV10": {"supercell_vectors_Å": [[-4.179, -8.358, -5.918], [4.179, -8.358, 5.918], [-8.358, 4.179, 5.918]], "the_16_nearest_atoms_from_the_guest_by_charge_Å": {"+2": [["Al", 1.8, 0.01, -0.54], ["Al", -1.81, 0.01, -0.52], ["As", -2.04, -2.11, -1.78], ["As", -2.04, 2.12, -1.77], ["As", 2.04, 2.11, -1.8], ["As", 2.05, -2.09, -1.82], ["Al", -0.01, 2.14, -3.2], ["Al", -0.01, -2.12, -3.22], ["Al", 0.0, -2.39, 3.12], ["Al", -0.02, 2.46, 3.15], ["Sb", 3.85, 0.02, 1.2], ["Sb", -3.89, 0.02, 1.18], ["Sb", -0.02, -4.11, 1.19], ["Sb", 0.08, 4.13, 1.18], ["Al", -2.07, 4.15, -0.34], ["Al", 2.06, -4.15, -0.45]], "0": [["Al", -0.01, -1.84, 0.36], ["Al", -0.01, 1.84, 0.37], ["As", 2.1, 2.08, 1.63], ["As", -2.15, 2.06, 1.59], ["As", -2.14, -2.08, 1.59], ["As", 2.1, -2.09, 1.63], ["Al", -1.45, -0.04, -3.12], ["Al", 1.42, -0.05, -3.15], ["Al", 2.11, -0.01, 3.0], ["Al", -2.17, -0.01, 2.96], ["Sb", 3.74, -0.02, -1.52], ["Sb", -3.8, -0.03, -1.52], ["Sb", 0.06, 3.92, -1.38], ["Sb", -0.06, -3.95, -1.36], ["Sb", -0.04, -0.02, 4.53], ["Al", 4.1, -2.05, 0.13]]}}}, "notes": {"on all the methods": ["Charges from +2 to −2 were calculated, in a supercell of 48 atoms whose images lie 11.1 Å apart. There, at one mean-value k-point, away from Γ, VASP relaxed 73 defect structures with PBEsol, and then, with r²SCAN+rVV10, the best at each charge that the defect held. A relaxation stops, often at its first step in the second functional, once it is predicted to gain under 4 meV more in the first or 8 meV in the second (16 after its first step), and that gain is counted. One that runs out of steps may have up to 50 meV left. The size correction (after Kumagai and Oba) uses a static permittivity of 11.1 to 11.2 by axis. Of the structures in PBEsol, 48 began from random distortions, at charges of +2, +1, 0 and −1, and two of these came to no usable end. Where PBEsol left other forms near the best there, the lowest few were relaxed in r²SCAN+rVV10 too. Last, five in PBEsol began from the best structure of a nearby charge. That stage, with its finds carried to nearby charges, lowered the first supercell's own state by 0.07 eV at +2.", "That near the valence-band top, and at so high a charge, (+2/0) may not lie in the gap at all, given the error of the correction for the cell's size.", "Only the nearest neighbours are listed, so longer bonds may be left out.", "Every value leaves out spin–orbit coupling, which in r²SCAN+rVV10 narrows the host's gap by 0.17 eV (17%).", "The host was relaxed with its symmetry kept. On a coarser k-mesh that both codes took, VASP's gap with the supercell's PAW files differs from our DFT code's in HSE06 by +0.025 eV (+1.9%), and in DD-RSH-CAM by +0.101 eV (+7.2%). The conduction-band bottom is set by our DFT code's gap, so depths below it from VASP's cells would change by as much against VASP's own.", "DD-RSH-CAM's share of exact exchange comes from the electronic permittivity in r²SCAN, and wasn't made self-consistent. Fitted to the screening in the random-phase approximation on r²SCAN's bands, its inverse range is 1.17 Å⁻¹.", "The search can still miss a lower structure. In 91 settled defects of a random sample, twelve further random starting structures at each charge that they held lowered the least energy at some Fermi level by over 0.1 eV in 11, in r²SCAN's first supercell. The median of those falls was 0.4 eV (17% of the gap), and the largest 1.9 eV. Counting unstable charges too, 27 of 424 states fell by over 0.1 eV. This record's values include no such further random structures.", "At a charge of +2, the stage with random starts replaced the search's earlier state, for a gain of under 0.5 eV. That earlier state didn't go on to any larger supercell or hybrid, where it could be the lower. ", "To scale any error here, 0.1 eV is 7.5% of this crystal's gap in HSE06. The tests and other runs of ours that the methods' notes cite mostly used earlier builds of the programs."], "on r²SCAN+rVV10": ["Aligned by the mean electrostatic potential, HSE06's valence-band top lies 0.25 eV below r²SCAN+rVV10's, and its conduction-band bottom 0.06 eV above r²SCAN+rVV10's, whose gap is 1.02 eV with the supercell's settings. Unless it is said below, a deep level stays put while those edges move, so its depth changes by that edge's shift.", "With r²SCAN+rVV10, VASP also relaxed the states that are stable or nearly so in a larger supercell, of 96 atoms whose images lie 14.5 Å apart, and corrected them likewise. That changed their energies by +0.11 eV at +2, +0.09 eV at +1 and +0.04 eV at 0. In that cell they and the perfect crystal were last relaxed with four k-points in place of one, which by itself changed their energies by up to 0.14 eV. The results include those changes, while the structures and the relaxation that follows a capture are the first cell's. Any other charge takes the change of the nearest one that was repeated. Counting from the valence-band top, the first cell alone gave (+2/0) at 0.23 eV.", "The level (+2/0) takes more than one electron at once (negative U), and there the charge +1 lies 0.13 eV higher. No negative state was found to be stable in the gap (though the crossing (0/−1) lies only 0.44 eV inside the conduction band).", "At a charge of +2, it has 2 Al at 1.88 Å, where Sb had 4 Al at 2.63 Å (of which 2 Al are now 3.94 to 3.99 Å away), and lies 1.2 Å off the site. At a charge of 0, it has 2 Al at 1.88 Å, where Sb had 4 Al at 2.63 Å (of which 2 Al are now 3.45 Å away), and lies 1.4 Å off the site.", "At a charge of −2 it or the atoms near it can rearrange, but the best such structure that was found misses being stable by 0.68 eV where it comes nearest: it has 2 Al at 1.86 Å, where Sb had 4 Al at 2.63 Å (of which 2 Al are now 3.32 Å away), and lies 1.6 Å off the site, and 4 Al atoms have moved 0.6 to 0.7 Å off their sites.", "These energies put the crystal 37 meV per atom above its competing phases of other formulas, so it is taken as level with them, which narrows the chemical potentials' range or fixes them.", "At a charge of +2 the defect can capture an electron from the conduction-band bottom, which frees 1.01 eV. The atoms then move, by 4.4 amu^½ Å in mass-weighted distance, and give 0.46 eV to phonons, so the emission peaks at 0.55 eV. By the forces that set off that motion, the phonons' mean energy is 17 meV, and so the Huang–Rhys factor is 27. That makes the band 0.21 eV wide at half its height in the cold, and 0.37 eV at 300 K. The two states' parabolas cross 0.16 eV up, which is the classical barrier to capture without light. Any error in HSE06's gap passes into these energies. This capture is at the level (+2/+1), 0.32 eV above the valence-band top and 1.01 eV below the conduction-band bottom. That isn't among the levels above, since the state at a charge of +1 misses being stable by 0.13 eV where it comes nearest. In that state, with one unpaired electron and 48% of the atoms' spin on two Al, it has 2 Al at 1.86 to 1.89 Å, where Sb had 4 Al at 2.63 Å (of which 2 Al are now 3.61 to 3.66 Å away), and lies 1.3 Å off the site. Stiff modes rule the phonons' mean energy, so the Huang–Rhys factor is a lower bound. In our tests of an earlier version of this method in GaN, emission peaks were 0.15 to 0.9 eV too low, or 4 to 26% of its gap.", "F₂ is taken as no richer than at 1000 K and 1 bar, and all else is at 0 K.", "At a charge of −1, where it isn't stable, the last carriers may be the band's own, which only so small a cell holds near the defect. The level (+2/0) lies inside r²SCAN's own valence band, and would leave the gap if it moved with that edge to HSE06's.", "The chemical potentials rest on energies at 0 K in r²SCAN+rVV10, by our DFT code, of the elements, the host and any competing phases, each relaxed within its symmetry and searched for lower magnetic states in small cells. Those phases were picked from lists of known and predicted crystals by earlier calculations and learned potentials' estimates, so one may have been missed. Unmeasured cells that seem to be only the host with a little of the guest weren't counted."], "on HSE06": ["Our DFT code then relaxed the perfect cell and five of the defect's structures in HSE06, on the same lattice but without dispersion forces. The perfect cell's atoms moved by up to 0.01 Å, which gained 0.01 eV, and the defect's structures were given the same moves beforehand. The valence-band top and the gap of 1.34 eV are HSE06's by our DFT code for the crystal's own cell, whose atoms were relaxed likewise, but on a k-mesh and with its symmetry kept. That widened the gap by 0.01 eV.", "At each structure's end our DFT code searched for a lower electronic state, with the net spin free. The atoms were held in that search, so it can miss a state that is lower only once they have moved. For the states that count it found none more than 0.03 eV lower.", "With r²SCAN+rVV10, VASP also relaxed the states that are stable or nearly so in a larger supercell, of 96 atoms whose images lie 14.5 Å apart, and corrected them likewise. That changed their energies by +0.11 eV at +2, +0.09 eV at +1 and +0.04 eV at 0. In that cell they and the perfect crystal were last relaxed with four k-points in place of one, which by itself changed their energies by up to 0.14 eV. HSE06 wasn't run in that cell, and its energies at those charges are given the same changes. Any other charge takes the change of the nearest one that was repeated.", "As the Fermi level rises through the gap, the defect's charge goes from +2 to 0. (+2/0) lies 0.23 eV above the valence-band top and 1.11 eV below the conduction-band bottom. It takes more than one electron at once (negative U), and there the charge +1 lies 0.21 eV higher. No negative state was found to be stable in the gap (though the crossing (0/−1) lies only 0.38 eV inside the conduction band).", "Counting from the valence-band top, the study from r²SCAN+rVV10's energies, in HSE06's gap of 1.33 eV on r²SCAN's structure, has (+2/0) at 0.19 eV.", "At a charge of +2, it has 2 Al at 1.88 Å, where Sb had 4 Al at 2.62 Å (of which 2 Al are now 4.00 to 4.05 Å away), and lies 1.2 Å off the site. At a charge of 0, it has 2 Al at 1.88 Å, where Sb had 4 Al at 2.62 Å (of which 2 Al are now 3.46 Å away), and lies 1.4 Å off the site.", "At a charge of −2 it can rearrange, but the best such structure that was found misses being stable by 0.62 eV where it comes nearest: it has 2 Al at 1.85 Å, where Sb had 4 Al at 2.62 Å (of which 2 Al are now 3.32 Å away), and lies 1.6 Å off the site, and 4 Al atoms have moved 0.7 Å off their sites.", "The defect's own relaxation in HSE06 gained 0.02 eV at +2, 0.01 eV at +1, 0.01 eV at 0, 0.01 eV at −1 and 0.01 eV at −2.", "The following capture's numbers are only for information, and aren't settled, since one of its two states isn't counted as stable. At a charge of +2 the defect can capture an electron from the conduction-band bottom, which frees 0.90 eV. The atoms then move, by 4.4 amu^½ Å in mass-weighted distance, and give 0.46 eV to phonons, so the emission peaks at 0.44 eV. By the forces that set off that motion, the phonons' mean energy is 13 meV, and so the Huang–Rhys factor is 35. That makes the band 0.18 eV wide at half its height in the cold, and 0.37 eV at 300 K. The two states' parabolas cross 0.11 eV up, which is the classical barrier to capture without light. Any error in HSE06's gap passes into these energies. This capture is at the level (+2/+1), 0.44 eV above the valence-band top and 0.90 eV below the conduction-band bottom. That isn't among the levels above, since the state at a charge of +1 misses being stable by 0.21 eV where it comes nearest. In that state, with one unpaired electron and 55% of the atoms' spin on two Al, it has 2 Al at 1.87 Å, where Sb had 4 Al at 2.62 Å (of which 2 Al are now 3.67 to 3.72 Å away), and lies 1.3 Å off the site."], "on DD-RSH-CAM": ["Our DFT code then relaxed the perfect cell and five of the defect's structures in DD-RSH-CAM, on the same lattice but without dispersion forces. The perfect cell's atoms moved by up to 0.01 Å, which gained 0.01 eV, and the defect's structures were given the same moves beforehand. The valence-band top and the gap of 1.42 eV are DD-RSH-CAM's by our DFT code for the crystal's own cell, whose atoms were relaxed likewise, but on a k-mesh and with its symmetry kept. That widened the gap by 0.01 eV. DD-RSH-CAM's share of exact exchange falls from 100% at short range to 11% at long range, which is the inverse of the crystal's electronic permittivity, and is half way between at 0.4 Å.", "At each structure's end our DFT code searched for a lower electronic state, with the net spin free. The atoms were held in that search, so it can miss a state that is lower only once they have moved. For the states that count it found none more than 0.03 eV lower.", "With r²SCAN+rVV10, VASP also relaxed the states that are stable or nearly so in a larger supercell, of 96 atoms whose images lie 14.5 Å apart, and corrected them likewise. That changed their energies by +0.11 eV at +2, +0.09 eV at +1 and +0.04 eV at 0. In that cell they and the perfect crystal were last relaxed with four k-points in place of one, which by itself changed their energies by up to 0.14 eV. DD-RSH-CAM wasn't run in that cell, and its energies at those charges are given the same changes. Any other charge takes the change of the nearest one that was repeated.", "As the Fermi level rises through the gap, the defect's charge goes from +2 to 0. (+2/0) lies 0.25 eV above the valence-band top and 1.18 eV below the conduction-band bottom. It takes more than one electron at once (negative U), and there the charge +1 lies 0.21 eV higher. No negative state was found to be stable in the gap (though the crossing (0/−1) lies only 0.29 eV inside the conduction band).", "Counting from the valence-band top, the study from r²SCAN+rVV10's energies, in HSE06's gap of 1.3 eV, has (+2/0) at 0.19 eV. That puts (+2/0) 1.14 eV below HSE06's conduction-band bottom.", "At a charge of +2, it has 2 Al at 1.86 Å, where Sb had 4 Al at 2.62 Å (of which 2 Al are now 3.99 to 4.05 Å away), and lies 1.2 Å off the site. At a charge of 0, it has 2 Al at 1.87 Å, where Sb had 4 Al at 2.62 Å (of which 2 Al are now 3.45 Å away), and lies 1.4 Å off the site.", "At a charge of −2 it can rearrange, but the best such structure that was found misses being stable by 0.48 eV where it comes nearest: it has 2 Al at 1.84 Å, where Sb had 4 Al at 2.62 Å (of which 2 Al are now 3.32 Å away), and lies 1.6 Å off the site, and 4 Al atoms have moved 0.7 Å off their sites.", "The defect's own relaxation in DD-RSH-CAM gained 0.03 eV at +2, 0.02 eV at +1, 0.02 eV at 0, 0.02 eV at −1 and 0.02 eV at −2.", "The following capture's numbers are only for information, and aren't settled, since one of its two states isn't counted as stable. At a charge of +2 the defect can capture an electron from the conduction-band bottom, which frees 0.97 eV. The atoms then move, by 4.5 amu^½ Å in mass-weighted distance, and give 0.45 eV to phonons, so the emission peaks at 0.52 eV. By the forces that set off that motion, the phonons' mean energy is 16 meV, and so the Huang–Rhys factor is 29. That makes the band 0.20 eV wide at half its height in the cold, and 0.36 eV at 300 K. The two states' parabolas cross 0.15 eV up, which is the classical barrier to capture without light. Any error in DD-RSH-CAM's gap passes into these energies. This capture is at the level (+2/+1), 0.45 eV above the valence-band top and 0.97 eV below the conduction-band bottom. That isn't among the levels above, since the state at a charge of +1 misses being stable by 0.21 eV where it comes nearest. In that state, with one unpaired electron and 54% of the atoms' spin on two Al, it has 2 Al at 1.87 Å, where Sb had 4 Al at 2.62 Å (of which 2 Al are now 3.65 to 3.70 Å away), and lies 1.3 Å off the site."]}, "run_times": ["HSE06 single point, with a search for lower states, in our DFT code, 2 runs (48 atoms): 314 to 893 s each on 8 vCPUs (Intel Xeon).", "HSE06 relaxation, with a search for lower states, in our DFT code, 6 runs (48 atoms): 230 to 1,266 s each on 8 vCPUs (AMD EPYC, Intel Xeon).", "HSE06 band edges of the host in our DFT code, 2 runs (4 atoms): 7 to 11 s each on 16 vCPUs (AMD EPYC).", "HSE06 relaxation of the host's own cell in our DFT code (4 atoms): 9 s on 8 vCPUs (AMD EPYC).", "DD-RSH-CAM single point, with a search for lower states, in our DFT code, 2 runs (48 atoms): 508 to 952 s each on 8 vCPUs (Intel Xeon).", "DD-RSH-CAM relaxation, with a search for lower states, in our DFT code, 6 runs (48 atoms): 232 to 1,521 s each on 8 vCPUs (AMD EPYC, Intel Xeon).", "DD-RSH-CAM band edges of the host in our DFT code, 2 runs (4 atoms): 8 to 12 s each on 16 vCPUs (AMD EPYC).", "DD-RSH-CAM relaxation of the host's own cell in our DFT code (4 atoms): 16 s on 8 vCPUs (Intel Xeon).", "HSE06 single point of a reference in our DFT code, 2 runs (2 atoms): 5 to 36 s each on 8 vCPUs (AMD EPYC).", "r²SCAN+rVV10 single point, with a search for lower states, in our DFT code, 3 runs (48 atoms): 55 to 121 s each on 8 vCPUs (AMD EPYC, Intel Xeon).", "r²SCAN+rVV10 single point of a reference in our DFT code, 2 runs (2 atoms): 4 to 14 s each on 8 vCPUs (AMD EPYC, Intel Xeon)."]}